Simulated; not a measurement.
{"formula": "RbTl5Cl6", "space_group": "C2/m", "property": "effective masses", "method": {"name": "r²SCAN+rVV10 without spin–orbit coupling or phonons, as the bare bands' conductivity masses, averaged over each edge's carriers at 300 K", "program": "The DFT code and BoltzTraP2 26.3.1", "known_error": "Without spin–orbit coupling, masses in compounds of Tl, Pb, Bi, Po or At can be far off, and in our tests on two lead chalcogenides were about four times the measured ones or more."}, "notes": ["A carrier's mass is the harmonic mean over directions.", "The distance to the next band is the least at one k-point, among the states within 0.1 eV of the edge.", "Spin–orbit coupling on its heavy atoms can change the masses markedly.", "Coordinates of k are in the reciprocal axes of the conventional cell.", "The remaining notes are on the crystal's structure and ground state.", "Without spin–orbit coupling, the gap in r²SCAN+rVV10 of a halide of Tl or Pb is typically about 10% too narrow.", "With spin–orbit coupling a gap in r²SCAN+rVV10 is usually too narrow, so it needn't be nearer the real one than the gap without."], "structure": {"cell": {"a": 7.828, "b": 13.554, "c": 7.829, "beta": 109.47}, "sites": [["Rb", "2a", 0, 0, 0], ["Tl", "2d", 0, 0.5, 0.5], ["Tl", "4g", 0, 0.3331, 0], ["Tl", "4h", 0, 0.1661, 0.5], ["Cl", "4i", 0.254, 0, 0.7512], ["Cl", "8j", 0.2476, 0.3318, 0.7479]], "relaxed_in": "r²SCAN+rVV10", "starting_structure": "a calculated one from the Alexandria database"}, "values": {"electron_mass_mₑ": 0.48, "electron_masses_by_direction_mₑ": {"at 17° from c": 0.44, "along b": 0.49, "at 17° from the normal to the bc plane": 0.5}, "electron_density_of_states_mass_mₑ": 0.9, "effective_density_of_conduction_states_at_300_K_per_cm3": 2.1e+19, "conduction_bottom_at": "zone-boundary point k = (0, 1, 0)", "distance_to_the_next_conduction_band_eV": 0.68, "hole_mass_mₑ": 0.81, "hole_masses_by_direction_mₑ": {"along [10−1]": 0.64, "along [101]": 0.74, "along b": 1.3}, "hole_density_of_states_mass_mₑ": 1.6, "effective_density_of_valence_states_at_300_K_per_cm3": 5e+19, "valence_top_at": "Γ", "distance_to_the_next_valence_band_eV": 0.27}, "ground_state": {"method": "r²SCAN+rVV10", "program": "dft", "energy_above_hull_meV_per_atom": 33, "magnetic_order": "none"}, "run_times": {"this_property": ["r²SCAN+rVV10 single point with band energies, 5 runs (12 atoms, 3×3×3 k-mesh): from 17 s (bands at 46 k-points) to 32 s (bands at 320 k-points) on 16 vCPUs (Intel Xeon), summing to 1.9 min.", "BoltzTraP2, band interpolation and Boltzmann transport (12 atoms, 3 bands, 539 irreducible k-points): 4 s on 4 vCPUs (AMD EPYC).", "Together these used 31 vCPU-minutes."]}}